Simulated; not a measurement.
{"formula": "Fe3O2(BO3)", "space_group": "P2/m", "property": "magnetic ordering temperature, exchange couplings and magnons", "method": {"name": "r²SCAN+U (U = 2.5 eV on Fe) fit to collinear orders' energies, with a classical Monte Carlo", "program": "The DFT code and UppASD 6.0.2", "known_error": "On oxides and fluorides with a U it was mostly too low, and came within a quarter of the measured ordering temperature for 7 of 9 in our first test but only 1 of 11 in a second, where it gave 0.1 to 2 times the measured one, and it was far too high for a ferromagnetic iodide."}, "notes": ["These values belong to the calculated collinear order, which may well not be the real one, and another order would have others.", "The couplings are from the energies of collinear orders, with the relaxed crystal held. 22 runs were made, in cells of up to 36 atoms. The k-meshes have 48 to 96 points. The order's distortion, which is averaged out of the structure, is left out of these runs too. It lowers the calculated order, so the model can understate that order's stability and its ordering temperature.", "The model leaves out anisotropy, which can hold a collinear order against a small gain.", "The Curie–Weiss temperature is much rougher than an ordering temperature, and can have the wrong sign where couplings compete.", "A coupling's neighbours are the number of such pairs that an atom of its first site has, on average.", "With a U the couplings and magnons may still be too strong. Classical spins order too low, which can hide that in the temperature.", "An element's sites are numbered as they come in the structure.", "The remaining notes are on the crystal's structure and ground state.", "In our tests on oxides, the gap in r²SCAN with a U missed measured ones by 0.5 eV on average, and was about as often too wide as too narrow.", "r²SCAN+U can choose the wrong magnetic order, or give one to a crystal that really has none."], "caution": "Some of these results are doubtful; see the notes after them.", "structure": {"cell": {"a": 5.499, "b": 3.083, "c": 10.66, "beta": 93.3}, "sites": [["Fe", "1a", 0, 0, 0], ["Fe", "1c", 0, 0, 0.5], ["Fe", "1d", 0.5, 0, 0], ["Fe", "1h", 0.5, 0.5, 0.5], ["Fe", "2n", 0.2214, 0.5, 0.772], ["B", "2m", 0.2829, 0, 0.2573], ["O", "2m", 0.0591, 0, 0.1923], ["O", "2m", 0.2944, 0, 0.3872], ["O", "2m", 0.505, 0, 0.8048], ["O", "2n", 0.1807, 0.5, 0.5883], ["O", "2n", 0.2368, 0.5, 0.9687]], "relaxed_in": "r²SCAN+U (U = 2.5 eV on Fe)", "starting_structure": "a calculated one from the Materials Project"}, "values": {"neel_temperature_K": null, "mean_field_temperature_K": null, "curie_weiss_temperature_K": -141, "model_keeps_the_order": false, "magnon_bandwidth_meV": null, "mean_spins_with_what_they_induce_μB": {"Fe1": 5.0, "Fe2": 5.0, "Fe3": 4.0, "Fe4": 4.0, "Fe5": 4.0}, "chief_couplings": [{"pair": "Fe1–Fe3", "distance_Å": 2.75, "neighbours": 2, "spins": "parallel", "J_meV": 50.2}, {"pair": "Fe1–Fe3", "distance_Å": 4.13, "neighbours": 4, "spins": "opposed", "J_meV": -24.0}, {"pair": "Fe3–Fe3", "distance_Å": 3.08, "neighbours": 2, "spins": "opposed", "J_meV": 9.2}, {"pair": "Fe2–Fe4", "distance_Å": 3.15, "neighbours": 4, "spins": "half opposed", "J_meV": -2.1}, {"pair": "Fe1–Fe5", "distance_Å": 3.18, "neighbours": 4, "spins": "half opposed", "J_meV": -5.1}, {"pair": "Fe1–Fe5", "distance_Å": 5.04, "neighbours": 4, "spins": "half opposed", "J_meV": 4.8}, {"pair": "Fe3–Fe5", "distance_Å": 3.19, "neighbours": 4, "spins": "half opposed", "J_meV": 1.5}, {"pair": "Fe2–Fe5", "distance_Å": 3.44, "neighbours": 4, "spins": "half opposed", "J_meV": -23.0}, {"pair": "Fe4–Fe5", "distance_Å": 4.78, "neighbours": 2, "spins": "opposed", "J_meV": -11.5}]}, "ground_state": {"method": "r²SCAN+U", "program": "dft", "energy_above_hull_meV_per_atom": 0, "magnetic_order": "antiferromagnetic", "kind_of_order_is_decided_in_this_method": false}, "notes_on_the_results": {"notes": ["They are fitted to E = −Σ J e·e over pairs of unit vectors, so a positive J favours parallel spins. There are 16 couplings, out to 5.0 Å, which take in those of longer bonds. Of the couplings, 7 are too small to tell from none, and taken as none. The fit misses the energies by 1.2 meV per spin, where those energies span 74 meV per spin. So large a misfit could hide weak couplings that matter, so the results are rough.", "All of one atom's couplings add up to: Fe1 +196, Fe2 0.00, Fe3 +178, Fe4 +23.0, Fe5 +11.5 meV. In such a sum each counts as positive where it favours this order. In the model, parallel spins lie 53 meV per spin above this order, with the structure held.", "Cooled in UppASD, the model ends in a spiral or canted state, 14 meV per spin below this order. That gain is 28.6% of the cooled state's energy. In that state the Fe1–Fe5 pairs at 3.18 Å that are parallel in this order have a mean cosine of −0.01, and the Fe2–Fe5 pairs at 3.44 Å that are parallel in this order have a mean cosine of −1.00.", "In a classical Monte Carlo (UppASD) the cooled state orders at 327 K, against 725 K in mean field. Since that state isn't the collinear order that was calculated, neither of its temperatures is given as a value. In one direction its order has next to no stiffness, since its layers or chains are hardly coupled or since couplings cancel, and a lone layer or chain of such spins never quite orders. So the Monte Carlo's figure is only an estimate: the temperature at which the order spreads across the finite sample that was simulated, or across one of its layers. Whether and where the real crystal orders would depend on its anisotropy and on quantum fluctuations, which are left out.", "With the same couplings, quantum spins that all had one S would have mean-field and Curie–Weiss temperatures (S + 1)/S times as large as these classical ones. But the model's moments differ in size, and if the real spins do too, no such factor holds.", "The remaining notes are on the crystal's structure and ground state.", "The lowest calculated mixture of competing phases rests on the fitted energy of Fe, with which that metal's compounds are usually off by 0.1 eV for each of its atoms, and seldom by over 0.3. Alloys and other metal-rich compounds of Fe are left out in r²SCAN+U, and one of them might lower the mixture.", "The magnetic order is undecided, since the lowest states are too close to rank with confidence.", "In its magnetic order, a distortion shifts atoms by up to 0.03 Å, which is averaged out in the structure that is given."]}, "run_times": {"this_property": ["r²SCAN+U single point, 22 runs (spin-polarised): from 14 s (18 atoms, 96 k-points) to 2.3 min (36 atoms, 48 k-points) on 16 vCPUs, summing to 15 min.", "UppASD, classical Heisenberg Monte Carlo temperature scan with the model's ground state (12 spins and 58 couplings per cell, supercells of some thousands of spins): 49 s on 16 vCPUs (Intel Xeon).", "Together these used 4.3 vCPU-hours."]}}